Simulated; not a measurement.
{"material": "amorphous SiO₂/largely crystalline HfO₂ with an oxide layer of 75% Ti and 25% Bi", "family": "dipole layers between amorphous silica and largely crystalline hafnia", "design": {"dopant": "Ti", "codopant": "Bi", "share": 25}, "added_cations_1e14_per_cm2": {"Bi": 1.81, "Ti": 5.44}, "method": "Learned potentials made this structure. NEP89 quenched the two films, and PET-MAD relaxed them, and then, with every mass set to 25 u, melted the middle of the stack at 5000 K, held it at 3200 K for 4.5 ps, cooled it to 1400 K in 9 ps and then to 100 K, and relaxed it. r²SCAN at 500 eV (PAW, Γ point, dipole correction) then relaxed it for up to 12 steps, towards 0.12 eV/Å. Atoms tagged 0 stayed where the potentials put them, and those tagged 2 moved as one body. The undoped stacks' and crystalline oxides' values were calculated beforehand in the DFT code, with the same PAW files. A threshold shift is the vacuum step of a blank, which is the same stack with a layer of HfO₂, less this stack's.", "check_against_measurements": "This method missed its check: for six elements, differences between mean shifts were 0.32 V off, where 0.25 was allowed and predicting no change gives 0.44. That supports a large change's direction, and not its size. The other quantities are unchecked. No measured shift was compared for Bi. Measured with Ti alone, in other stacks: about +0.25 V for 1 nm of its oxide (Maeng et al., Applied Physics Letters 96, 082905, 2010).", "limits": "There is no silicon channel, gate metal or fixed charge, and the layer was put at the interface by hand. The potentials have no explicit long-range electrostatics. PET-MAD's energies favour large dipoles more than r²SCAN's do, so it probably exaggerates differences between layers. The slab's free faces can set its gap. The melt's height is fixed by an assumed volume for each oxide, which the added thickness mostly repeats.", "note": "This is one small glass. Its step scatters from glass to glass by 0.6 to 1.2 V, depending on the layer, so only the mean of many is a prediction. A state's shares are as the DFT code divides it among the atoms, and another division would give other shares.", "zero_of_the_shifts": "The blank only adds HfO₂ to HfO₂, which should shift nothing, yet its vacuum step lies 0.26 ± 0.05 V from that of the stack with no layer, for an unknown cause. So the zero of these shifts is unsure by about that much, and those from the blank were mostly more negative than the measured ones.", "threshold_shift_of_all_cells_V": {"mean": -0.28, "standard_error": 0.057, "cells": 126, "mean_from_the_stack_with_no_layer": -0.018}, "r2SCAN": {"vacuum_step_hafnia_less_silica_eV": -1.289, "slab_gap_eV": 3.174, "highest_filled_state_shares": {"O": 0.86, "Si": 0.01, "Hf": 0.02, "Ti": 0.02, "Bi": 0.09}, "lowest_empty_state_shares": {"O": 0.19, "Si": 0.01, "Hf": 0.01, "Ti": 0.79, "Bi": 0.01}, "threshold_shift_V": -0.099, "largest_force_left_eV_per_angstrom": 0.05, "dopants": {"Bi": {"effective_coordination_number": 4.02, "oxygen_bond_angstrom": 2.223, "share_of_its_oxygens_on_Si": 0.44, "share_of_its_oxygens_on_Hf": 0.44}, "Ti": {"effective_coordination_number": 4.51, "oxygen_bond_angstrom": 1.896, "share_of_its_oxygens_on_Si": 0.36, "share_of_its_oxygens_on_Hf": 0.45}}, "Si_O_Si_bridges": 43, "oxygens_on_one_Si": 10, "O_O_bonds": 0}, "structure_from_the_learned_potentials": {"cell_angstrom": [10.5, 10.5, 29.0], "elements": "O O O Si O O Si Si O O O O O O Si O O Si Si O O O Si O O Si Si Si Si O O O Si Si O O O O O O O O O Si O Si O O O O O O Si Si Si O Si O Si O Si O O Si O Si Si O O O O O O O Hf O O O Hf O O O Hf O O O O Hf Hf Hf O Hf Hf Hf O Hf Hf O Hf O Hf Hf O O O Hf Hf O O O O O Hf O O O Hf O O O Hf Hf O Hf O Hf Hf O O O O O O O O O Hf O O O O O O O O Ti O Bi O O O O O Ti O O Ti O O Ti O Ti O Bi Ti O O", "tags": "00101011101100111000011000001111010101111000110011001100011111110000110021212221121112122211212111211121221221111212221222212111111222112222121211111111111111111111111", "positions_angstrom": [[1.993, 1.491, 8.83], [4.124, 2.274, 7.433], [2.802, 6.086, 15.347], [9.264, 4.665, 5.909], [5.672, 0.886, 12.323], [5.684, 2.677, 5.402], [6.166, 10.474, 8.832], [2.507, 5.066, 10.316], [6.174, 1.515, 9.494], [8.797, 4.752, 7.464], [2.99, 3.074, 15.52], [1.138, 5.765, 9.633], [2.145, 7.383, 7.893], [10.11, 0.345, 8.586], [6.252, 2.948, 10.362], [6.889, 6.953, 11.804], [3.262, 3.832, 9.558], [0.971, 0.713, 7.823], [4.201, 2.12, 5.828], [4.209, 0.537, 5.465], [8.827, 8.846, 5.919], [4.906, 4.844, 16.235], [9.904, 9.551, 9.816], [0.707, 1.694, 6.54], [6.186, 9.282, 5.898], [2.077, 8.446, 6.661], [9.853, 7.606, 6.228], [4.667, 9.713, 6.286], [4.974, 2.297, 12.741], [6.243, 9.051, 12.967], [7.466, 3.294, 11.441], [6.508, 4.172, 9.27], [0.854, 7.152, 8.858], [8.792, 4.154, 11.001], [7.365, 2.613, 7.533], [3.494, 6.299, 10.634], [4.688, 10.034, 7.875], [3.452, 2.009, 13.162], [0.867, 5.731, 13.567], [0.696, 8.491, 9.818], [0.963, 9.09, 13.354], [10.065, 7.369, 7.855], [2.804, 2.816, 5.254], [7.881, 3.848, 8.45], [4.968, 3.097, 11.32], [9.98, 9.291, 12.72], [1.689, 9.894, 7.265], [1.978, 3.761, 7.531], [9.89, 3.961, 12.139], [8.762, 5.781, 10.678], [3.549, 8.567, 5.985], [7.71, 10.076, 7.922], [2.358, 2.164, 14.332], [0.82, 4.287, 12.806], [2.926, 2.761, 8.4], [8.186, 3.61, 5.236], [1.425, 3.113, 6.146], [6.112, 9.653, 10.249], [6.152, 7.438, 13.169], [8.632, 8.434, 9.979], [5.477, 9.884, 11.765], [9.946, 10.195, 11.327], [5.752, 3.111, 13.901], [8.369, 7.282, 11.157], [9.304, 6.249, 5.492], [7.235, 2.443, 5.91], [7.643, 9.903, 6.311], [7.726, 0.898, 5.62], [9.041, 3.47, 9.545], [1.958, 4.372, 11.673], [0.268, 4.088, 5.576], [0.856, 7.983, 5.677], [8.277, 4.847, 23.712], [7.832, 8.259, 16.476], [1.733, 3.094, 23.336], [9.31, 3.068, 18.154], [8.274, 1.348, 23.707], [0.261, 10.096, 21.95], [9.648, 8.345, 22.237], [4.121, 10.238, 18.128], [6.828, 1.39, 19.779], [0.259, 3.097, 21.948], [5.392, 8.528, 18.255], [0.896, 6.665, 18.373], [6.787, 4.909, 19.988], [2.984, 10.102, 21.752], [1.325, 10.191, 18.052], [1.733, 10.095, 23.338], [1.734, 6.594, 23.331], [6.984, 6.595, 23.339], [7.515, 4.543, 15.853], [2.68, 3.094, 19.664], [4.399, 8.347, 22.234], [2.74, 10.202, 19.587], [3.028, 8.347, 23.704], [7.941, 10.133, 19.672], [7.864, 6.6, 19.614], [9.371, 8.284, 19.972], [6.98, 3.094, 23.336], [0.871, 5.015, 16.396], [7.93, 3.161, 19.644], [0.033, 4.781, 18.411], [0.584, 1.346, 23.764], [6.555, 6.786, 14.607], [3.028, 4.844, 23.702], [9.647, 1.345, 22.236], [0.076, 1.385, 18.288], [5.836, 8.349, 23.764], [5.509, 3.094, 21.946], [3.367, 5.786, 17.989], [9.383, 1.317, 20.059], [6.479, 3.293, 18.143], [5.398, 1.436, 18.262], [2.986, 6.597, 21.748], [4.11, 8.181, 19.837], [5.512, 6.597, 21.95], [4.395, 1.344, 22.236], [0.586, 4.848, 23.762], [6.833, 8.405, 19.795], [8.235, 10.096, 21.753], [6.982, 10.095, 23.336], [9.645, 4.846, 22.237], [8.278, 8.345, 23.71], [5.264, 4.866, 18.528], [0.586, 8.343, 23.762], [2.52, 6.57, 19.675], [0.202, 8.535, 18.353], [8.878, 6.133, 17.87], [9.316, 4.874, 20.099], [9.222, 10.13, 18.12], [1.61, 8.477, 19.854], [8.234, 6.595, 21.754], [0.262, 6.595, 21.942], [5.835, 4.845, 23.761], [4.106, 1.424, 20.07], [1.543, 1.405, 19.802], [4.398, 4.845, 22.232], [5.833, 1.345, 23.762], [2.98, 3.091, 21.749], [3.026, 1.347, 23.712], [3.951, 3.161, 18.061], [8.231, 3.099, 21.752], [10.147, 0.722, 16.186], [5.514, 10.096, 21.943], [1.099, 3.018, 13.768], [4.581, 6.562, 15.355], [4.656, 7.938, 16.405], [2.833, 7.701, 12.108], [1.386, 3.175, 17.946], [1.964, 0.69, 14.852], [9.274, 7.857, 12.387], [9.355, 10.009, 14.055], [4.074, 4.837, 20.172], [0.586, 10.023, 15.117], [6.257, 6.595, 18.109], [3.948, 9.388, 11.662], [2.742, 4.449, 16.65], [1.486, 4.779, 19.929], [4.538, 7.044, 13.366], [7.991, 6.437, 16.132], [6.604, 10.188, 17.98], [0.777, 6.466, 15.263], [0.672, 8.358, 16.083], [7.98, 10.32, 16.048], [6.137, 3.434, 15.67], [9.454, 6.468, 15.175], [6.001, 1.699, 16.288]]}, "structure_after_r2SCAN": {"cell_angstrom": [10.5, 10.5, 29.0], "elements": "O O O Si O O Si Si O O O O O O Si O O Si Si O O O Si O O Si Si Si Si O O O Si Si O O O O O O O O O Si O Si O O O O O O Si Si Si O Si O Si O Si O O Si O Si Si O O O O O O O Hf O O O Hf O O O Hf O O O O Hf Hf Hf O Hf Hf Hf O Hf Hf O Hf O Hf Hf O O O Hf Hf O O O O O Hf O O O Hf O O O Hf Hf O Hf O Hf Hf O O O O O O O O O Hf O O O O O O O O Ti O Bi O O O O O Ti O O Ti O O Ti O Ti O Bi Ti O O", "tags": "00101011101100111000011000001111010101111000110011001100011111110000110021212221121112122211212111211121221221111212221222212111111222112222121211111111111111111111111", "positions_angstrom": [[1.993, 1.491, 8.83], [4.124, 2.274, 7.433], [2.729, 6.137, 15.156], [9.264, 4.665, 5.909], [5.68, 0.916, 12.29], [5.684, 2.677, 5.402], [6.17, 10.476, 8.812], [2.492, 5.056, 10.286], [6.16, 1.518, 9.459], [8.797, 4.752, 7.464], [3.009, 3.121, 15.344], [1.114, 5.759, 9.621], [2.145, 7.383, 7.893], [10.11, 0.345, 8.586], [6.227, 2.951, 10.316], [6.826, 7.0, 11.658], [3.286, 3.863, 9.512], [0.971, 0.713, 7.823], [4.201, 2.12, 5.828], [4.209, 0.537, 5.465], [8.827, 8.846, 5.919], [4.841, 4.917, 16.073], [9.896, 9.552, 9.773], [0.707, 1.694, 6.54], [6.186, 9.282, 5.898], [2.077, 8.446, 6.661], [9.853, 7.606, 6.228], [4.667, 9.713, 6.286], [4.915, 2.308, 12.654], [6.217, 9.071, 12.913], [7.422, 3.294, 11.411], [6.499, 4.186, 9.24], [0.854, 7.152, 8.858], [8.752, 4.153, 10.988], [7.365, 2.613, 7.533], [3.455, 6.3, 10.613], [4.688, 10.034, 7.875], [3.394, 1.965, 13.029], [0.839, 5.751, 13.395], [0.7, 8.495, 9.811], [0.916, 9.09, 13.282], [10.065, 7.369, 7.855], [2.804, 2.816, 5.254], [7.881, 3.848, 8.45], [4.92, 3.09, 11.231], [9.933, 9.302, 12.646], [1.689, 9.894, 7.265], [1.978, 3.761, 7.531], [9.841, 3.934, 12.117], [8.735, 5.775, 10.658], [3.549, 8.567, 5.985], [7.71, 10.076, 7.922], [2.336, 2.167, 14.222], [0.791, 4.268, 12.724], [2.926, 2.761, 8.4], [8.186, 3.61, 5.236], [1.425, 3.113, 6.146], [6.148, 9.664, 10.227], [6.093, 7.456, 13.029], [8.638, 8.429, 9.904], [5.471, 9.923, 11.713], [9.916, 10.211, 11.27], [5.643, 3.194, 13.788], [8.339, 7.292, 11.079], [9.304, 6.249, 5.492], [7.235, 2.443, 5.91], [7.643, 9.903, 6.311], [7.726, 0.898, 5.62], [9.028, 3.457, 9.542], [1.927, 4.288, 11.59], [0.268, 4.088, 5.576], [0.856, 7.983, 5.677], [8.098, 4.89, 23.48], [7.833, 8.291, 16.202], [1.554, 3.137, 23.104], [9.17, 3.109, 17.931], [8.096, 1.391, 23.476], [0.082, 10.138, 21.719], [9.469, 8.388, 22.005], [3.964, 10.276, 17.915], [6.666, 1.433, 19.53], [0.08, 3.14, 21.717], [5.227, 8.567, 18.063], [0.745, 6.701, 18.163], [6.635, 4.946, 19.777], [2.805, 10.145, 21.521], [1.176, 10.226, 17.829], [1.554, 10.138, 23.106], [1.555, 6.637, 23.1], [6.805, 6.638, 23.108], [7.474, 4.556, 15.663], [2.532, 3.129, 19.442], [4.221, 8.39, 22.002], [2.57, 10.241, 19.363], [2.849, 8.39, 23.472], [7.779, 10.172, 19.44], [7.71, 6.645, 19.397], [9.199, 8.33, 19.742], [6.801, 3.137, 23.105], [0.805, 5.055, 16.198], [7.781, 3.203, 19.412], [-0.104, 4.816, 18.187], [0.406, 1.389, 23.532], [6.48, 6.766, 14.444], [2.849, 4.887, 23.47], [9.468, 1.388, 22.005], [-0.065, 1.434, 18.067], [5.657, 8.392, 23.532], [5.33, 3.137, 21.714], [3.237, 5.842, 17.772], [9.214, 1.352, 19.823], [6.344, 3.346, 17.897], [5.246, 1.454, 18.028], [2.807, 6.64, 21.516], [3.938, 8.218, 19.626], [5.333, 6.64, 21.718], [4.216, 1.387, 22.005], [0.408, 4.891, 23.53], [6.663, 8.45, 19.594], [8.056, 10.138, 21.521], [6.804, 10.138, 23.104], [9.466, 4.889, 22.005], [8.099, 8.388, 23.478], [5.138, 4.922, 18.331], [0.408, 8.386, 23.531], [2.355, 6.609, 19.458], [0.047, 8.564, 18.142], [8.748, 6.173, 17.667], [9.161, 4.912, 19.866], [9.065, 10.171, 17.88], [1.439, 8.52, 19.64], [8.055, 6.638, 21.522], [0.083, 6.638, 21.71], [5.656, 4.888, 23.529], [3.942, 1.474, 19.835], [1.379, 1.445, 19.583], [4.22, 4.888, 22.0], [5.655, 1.388, 23.531], [2.802, 3.134, 21.517], [2.847, 1.39, 23.48], [3.817, 3.233, 17.846], [8.052, 3.142, 21.52], [10.062, 0.805, 15.997], [5.335, 10.139, 21.712], [1.054, 3.006, 13.7], [4.506, 6.595, 15.179], [4.57, 8.005, 16.188], [2.784, 7.782, 11.984], [1.259, 3.208, 17.716], [1.962, 0.708, 14.801], [9.208, 7.88, 12.33], [9.321, 10.06, 13.949], [3.91, 4.884, 19.947], [0.551, 10.072, 15.022], [6.132, 6.651, 17.903], [3.942, 9.45, 11.562], [2.652, 4.486, 16.468], [1.326, 4.809, 19.701], [4.478, 7.087, 13.207], [7.925, 6.459, 15.918], [6.452, 10.195, 17.75], [0.723, 6.518, 15.077], [0.58, 8.385, 15.939], [7.893, 10.357, 15.825], [6.067, 3.48, 15.552], [9.408, 6.456, 14.982], [5.874, 1.715, 16.085]]}, "run_times": ["melt and quench of 2 cells with the learned potential PET-MAD, 64 runs (167 atoms): 2,158 to 6,281 s each on 4 vCPUs (AMD EPYC, Intel Xeon).", "r²SCAN relaxation, 128 runs (167 atoms): 103 to 1,185 s each on 16 vCPUs (AMD EPYC, Intel Xeon).", "HSE06 single point, 4 runs (167 atoms): 488 to 725 s each on 16 vCPUs (AMD EPYC, Intel Xeon)."]}